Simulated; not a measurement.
{"formula": "MgBeSn2P4", "space_group": "I-4", "property": "point defect", "of": {"defect": "P vacancy"}, "method": {"name": "r²SCAN supercell at one k-point, searched from several starting structures in PBEsol, corrected for its size, and set against HSE06's band edges", "program": "VASP 6.6.1, with our DFT code for the band edges and the permittivity, and pydefect 0.10.1 for the correction", "known_error": "Seven anion vacancies' levels were 0.6 eV from measured ones on average; formation energies were 0.5 eV off for Schottky and Frenkel pairs, nearly all in halides, and a like calculation of neutral oxygen vacancies was 0.8 eV off."}, "notes": ["Charges from +3 to −1 were calculated, in a supercell of 48 atoms whose images lie 10.5 Å apart. There, at one mean-value k-point, away from Γ, VASP relaxed twelve defect structures with PBEsol, and then, with r²SCAN, the best at each charge that the defect held. A relaxation stops, often at its first step in the second functional, once it is predicted to gain under 4 meV more in the first or 8 meV in the second, and that gain is counted. One that runs out of steps may have up to 50 meV left. The size correction (after Kumagai and Oba) uses a static permittivity of 11.4 to 11.7 by axis.", "The remaining notes are on the crystal's structure and ground state.", "The gap in r²SCAN is typically 20 to 30% too narrow, by our tests."], "values": {"host_band_gap_eV": 1.88, "stable_charges": [1, 0, -1], "transition_levels": [{"charges": "+1/0", "above_valence_band_eV": 0.55, "below_conduction_band_eV": 1.33}, {"charges": "0/-1", "above_valence_band_eV": 0.96, "below_conduction_band_eV": 0.91}], "formation_energy_with_fermi_level_at_valence_band_top_eV": {"+1": 1.01, "0": 1.56, "-1": 2.52}, "formation_energy_with_fermi_level_in_mid_gap_eV": 1.56, "growth_for_these_energies": {"favours_the_defect": "most", "chemical_potentials_from_elements_at_0_K_eV": {"P": -0.22}, "in_equilibrium_with": ["the phases into which the crystal would decompose, in its place", "elemental Sn", "solid MgSnP₂ from the Materials Project", "solid Mg₃P₂ from the Materials Project"]}, "opposite_growth": {"chemical_potentials_from_elements_at_0_K_eV": {"P": -0.17}, "in_equilibrium_with": ["the phases into which the crystal would decompose, in its place", "elemental Sn", "solid MgSnP₂ from the Materials Project", "solid MgP₄ from the Materials Project"], "adds_to_formation_energy_eV": 0.05}, "unpaired_electrons": {"+1": 0, "0": 1, "-1": 0}, "capture_of_a_carrier": {"charge_before": -1, "captures": "hole", "zero_phonon_line_eV": 0.96, "relaxation_energy_eV": 0.21, "mean_phonon_energy_meV": 27, "huang_rhys_factor": 7.9, "classical_barrier_to_nonradiative_capture_eV": 0.65, "emission_peak_if_radiative_eV": 0.75, "emission_width_at_300_K_eV": 0.26}}, "structure": {"cell": {"a": 5.613, "c": 11.34}, "sites": [["Mg", "2a", 0, 0, 0], ["Be", "2c", 0, 0.5, 0.25], ["Sn", "2b", 0, 0, 0.5], ["Sn", "2d", 0, 0.5, 0.75], ["P", "8g", 0.2251, 0.2739, 0.1346]], "relaxed_in": "r²SCAN", "starting_structure": "a calculated one from the Open Quantum Materials Database"}, "ground_state": {"method": "r²SCAN", "program": "our DFT code", "energy_above_hull_meV_per_atom": 30, "magnetic_order": "none"}, "notes_on_the_results": {"notes": ["Aligned by the mean electrostatic potential, HSE06's valence-band top lies 0.28 eV below r²SCAN's, and its conduction-band bottom 0.14 eV above r²SCAN's, whose gap is 1.46 eV with the supercell's settings. These values leave out spin–orbit coupling, which narrows the ground state's gap by 0.02 eV. Unless it is said below, a deep level stays put while those edges move, so its depth changes by that edge's shift.", "At a charge of +1, its nearest Be (at first 2.22 Å away) moves about 0.55 Å outwards, its nearest Mg (at first 2.51 Å away) moves about 0.05 Å inwards, and its 2 nearest Sn (at first 2.51 to 2.54 Å away) move about 0.15 Å inwards. At a charge of 0, with one unpaired electron and 49% of the atoms' spin on two Sn, its nearest Be (at first 2.22 Å away) moves about 0.55 Å outwards, its nearest Mg (at first 2.51 Å away) moves about 0.3 Å inwards, and its 2 nearest Sn (at first 2.51 to 2.54 Å away) move by 0.1 to 0.3 Å inwards. At a charge of −1, its nearest Be (at first 2.22 Å away) moves about 0.55 Å outwards, its nearest Mg (at first 2.51 Å away) moves about 0.5 Å inwards, and its 2 nearest Sn (at first 2.51 to 2.54 Å away) move about 0.25 Å inwards.", "These energies put the crystal 30 meV per atom above its competing phases of other formulas, which is within the functional's error, so it is taken as level with them, which narrows the chemical potentials' range or fixes them.", "At a charge of −1 the defect can capture a hole from the valence-band top, which frees 0.96 eV. The atoms then move, by 2.9 amu^½ Å in mass-weighted distance, and give 0.21 eV to phonons, so the emission peaks at 0.75 eV. Of that relaxation, 0.04 eV is the correction for the cell's size, mostly for the ions' polarisation beyond it. The motion and its forces are only those within the cell. By the forces that set off that motion, the phonons' mean energy is 27 meV, and so the Huang–Rhys factor is 7.9. That makes the band 0.18 eV wide at half its height in the cold, and 0.26 eV at 300 K. The two states' parabolas cross 0.65 eV up, which is the classical barrier to capture without light. Any error in HSE06's gap passes into these energies. Stiff modes rule the phonons' mean energy, so the Huang–Rhys factor is a lower bound. In our tests in GaN, this method's emission peaks were 0.15 to 0.9 eV too low."]}, "run_times": {"this_property": ["Our DFT code, r²SCAN single point (8 atoms, 4×4×4 k-mesh): 4 s on 4 vCPUs (AMD EPYC).", "Our DFT code, HSE06 single point with band energies (8 atoms, 75 k-points, bands at 3 k-points): 85 s on 16 vCPUs (Intel Xeon).", "Our DFT code, r²SCAN single point with band energies (8 atoms, 5×5×5 k-mesh, bands at 4 k-points): 6 s on 4 vCPUs (Intel Xeon 6975P-C).", "Our DFT code, r²SCAN DFPT Γ-point phonons, permittivity and Born charges with their ground state (8 atoms, 75 k-points, further k-points of its own for the field's response): 62 s on 4 vCPUs (Intel Xeon Platinum 8488C).", "pydefect, finite-size charge corrections, 12 runs: 2 to 3 s each on 4 vCPUs (AMD EPYC), summing to 31 s.", "Its runs, timed or not, include those on the perfect crystal, and any on an element, but not those behind its hull of competing phases."]}}